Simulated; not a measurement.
{"formula": "Y3FeTe", "space_group": "P2_1/m", "property": "electric field gradients and quadrupole couplings", "method": {"name": "r²SCAN+rVV10", "program": "dft", "known_error": "In our tests on 74 crystals, none a known magnet or with a U, 83 quadrupole couplings lay typically 10% from the measured ones, but small ones can be far off, and in four salts with nearly degenerate d orbitals Fe's Mössbauer splittings were mostly 1.6 to 3 times too large."}, "notes": ["The gradients are for atoms at rest. Vzz is the tensor's principal value of largest size. A site's number counts its element's sites in the structure's order.", "Spin–orbit coupling is left out, which can move the gradients at and beside Te. In our tests it moved some heavy elements' by next to nothing, and Bi's in Bi₂Se₃ by over half.", "The gradients are those of the magnetic state, whose order, uneven filling of the orbitals or slight distortion can give a site a gradient or an asymmetry that the structure's symmetry forbids. Where it makes a site's atoms differ, the largest is given.", "The remaining notes are on the crystal's structure and ground state.", "r²SCAN+rVV10 can give a metal moments that are too large, or that the real one lacks, and can choose the wrong order."], "caution": "Some of these results are doubtful; see the notes after them.", "values": {"sites": {"Y1": {"Vzz_1e21_V_per_m2": 4.8, "asymmetry": 0.86}, "Y2": {"Vzz_1e21_V_per_m2": -4.4, "asymmetry": 0.99}, "Y3": {"Vzz_1e21_V_per_m2": 2.36, "asymmetry": 0.36}, "Fe": {"Vzz_1e21_V_per_m2": 3.37, "asymmetry": 0.54, "Vzz_axis": "at 78° to its shortest bond (to Fe)"}, "Te": {"Vzz_1e21_V_per_m2": -7.77, "asymmetry": 0.28}}}, "structure": {"cell": {"a": 8.335, "b": 3.938, "c": 8.43, "beta": 108.17}, "sites": [["Y", "2e", 0.0677, 0.25, 0.231], ["Y", "2e", 0.315, 0.25, 0.9268], ["Y", "2e", 0.6747, 0.25, 0.4107], ["Fe", "2e", 0.0629, 0.25, 0.577], ["Te", "2e", 0.6244, 0.25, 0.7677]], "relaxed_in": "r²SCAN+rVV10", "starting_structure": "a calculated one from the Alexandria database"}, "ground_state": {"method": "r²SCAN+rVV10", "program": "dft", "energy_above_hull_meV_per_atom": 48, "magnetic_order": "antiferromagnetic"}, "notes_on_the_results": {"notes": ["By Löwdin's projections, Fe's d orbitals hold 6.74 electrons, and dxy + dx²−y² − (dxz + dyz)/2 − dz² is +0.06, with z along the axis of Vzz. These counts move charge from anions to cations, so they compare only between sites with like neighbours, and to about 0.03 electron. A positive imbalance makes Vzz more positive, but uneven p orbitals, which aren't counted, often outweigh it.", "At Y1, Y2, Y3 and Te, a coarser mesh of k-points may change the gradient by up to a quarter, or by 0.04 × 10²¹ V/m² where it is small.", "Where the asymmetry is near 1, Vzz's sign and axis say little."]}, "run_times": {"this_property": ["r²SCAN+rVV10 single point with electric field gradients, 2 runs (20 atoms, spin-polarised): 3.6 min (168 k-points) and 6.1 min (360 k-points) on 16 vCPUs (AMD EPYC).", "r²SCAN+rVV10 single point (20 atoms, 168 k-points, spin-polarised): 3.1 min on 16 vCPUs (AMD EPYC).", "Together these used 3.4 vCPU-hours."]}}